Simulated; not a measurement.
{"formula": "NiAl5", "space_group": "P4/mmm", "property": "relaxed structure and formation energy", "method": {"name": "r²SCAN", "program": "dft", "known_error": "On alloys and other crystals with few anions or none in our tests, it missed measured formation enthalpies by 0.05 eV per atom and volumes by 1.5% on average. Its competing phases and elements may have used any of our builds. Put on one zero, their energies agreed within 0.13 meV per atom in nine of ten, but about one magnetic run in fifty ended in another state."}, "notes": ["A learned potential took the relaxation's first steps, and DFT finished it. No distortion of lower symmetry was looked for, except any that an order of spins or orbitals brings, so the crystal may be unstable against one.", "The hull is built from a list of measured and predicted phases of these elements, in the same method. Most of those were relaxed by a learned potential and then loosely by DFT, which in a few left the potential's cell as it was.", "In our tests the cohesive energies of 22 transition metals missed by 0.4 eV per atom on average, and a compound carries its elements' errors in proportion.", "The states at the Fermi level are averaged over about 0.1 eV.", "A label such as Al1 counts that element's sites, in the structure's order.", "The formation energy is relative to ferromagnetic fcc Ni and fcc Al."], "values": {"formation_energy_eV_per_atom": -0.209, "energy_above_hull_meV_per_atom": 65, "cohesive_energy_eV_per_atom": 3.98, "band_gap_eV": 0.0, "states_at_fermi_level_per_eV_per_atom": 0.32, "unenhanced_sommerfeld_coefficient_mJ_per_K2_per_mol_of_atoms": 0.76, "density_g_per_cm3": 3.68, "volume_Å3_per_atom": 14.56, "magnetic_order": "none", "dimensions_of_bonding": 3, "is_polar": false, "nearest_neighbours_Å": {"Ni–Al": 2.48, "Al–Al": 2.79}, "neighbours": {"Ni": "8 Al at 2.48 Å and 4 Ni at 2.79 Å [distorted cuboctahedron]", "Al1": "12 Al (4 at 2.79 and 8 at 2.85 Å) [cuboctahedron]", "Al2": "12 Al (4 at 2.79 and 8 at 2.85 Å) [cuboctahedron]", "Al3": "4 Ni at 2.48 Å and 8 Al (4 at 2.79 and 4 at 2.85 Å)"}, "lowest_mixture_of_other_formulas": [{"formula": "NiAl3", "space_group": "Pnma", "share_of_atoms": 0.667, "formation_energy_eV_per_atom": -0.412, "structure_is_from": "the Materials Project"}, {"formula": "Al", "share_of_atoms": 0.333}], "energy_above_that_mixture_meV_per_atom": 65}, "structure": {"cell": {"a": 2.787, "c": 11.246}, "sites": [["Ni", "1a", 0, 0, 0], ["Al", "1d", 0.5, 0.5, 0.5], ["Al", "2g", 0, 0, 0.3175], ["Al", "2h", 0.5, 0.5, 0.1343]], "relaxed_in": "r²SCAN", "before_relaxation": {"source": "a calculated one from the Alexandria database", "space_group": "P4/mmm", "cell": {"a": 2.801, "c": 11.503}, "sites": [["Ni", "1a", 0, 0, 0], ["Al", "1d", 0.5, 0.5, 0.5], ["Al", "2g", 0, 0, 0.3162], ["Al", "2h", 0.5, 0.5, 0.1334]]}}, "notes_on_the_results": {"notes": ["Another structure of this formula, one built by analogy with a form of NiGa₅, in space group I4/mcm, lies 39 meV per atom below the crystal. That structure has a formation energy of −0.249 eV per atom and 15.5 Å³ per atom, and is listed with 12 atoms in its primitive cell. On its own mesh of k-points, that structure's gap is zero in r²SCAN.", "No lower state came from starting with parallel or opposed spins."]}, "run_times": {"relaxation_and_ground_state": ["The learned potential PET-OMat, first guess at the structure, which DFT may not use (6 atoms): 9 s on 4 vCPUs (Intel Xeon).", "r²SCAN single point, 11 runs: from 7 s (6 atoms, 392 k-points, light settings) to 16 s (12 atoms, 196 k-points, spin-polarised, light settings) on 4 vCPUs (Intel Xeon), summing to 1.9 min.", "r²SCAN relaxation (6 atoms, 484 k-points, 5 steps): 13 s on 4 vCPUs (Intel Xeon).", "r²SCAN relaxation (6 atoms, 972 k-points, 4 steps): 5 s on 16 vCPUs (Intel Xeon).", "r²SCAN single point with band energies (6 atoms, 484 k-points, bands at 241 k-points): 10 s on 4 vCPUs (Intel Xeon).", "Together these used 11 vCPU-minutes."]}}